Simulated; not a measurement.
{"formula": "Ta5Fe6Al", "space_group": "Immm", "property": "Bader charges", "method": {"name": "r²SCAN, with Bader's analysis of the density", "program": "our DFT code", "known_error": "In our tests on over 100 crystals, our DFT code's and VASP's mean charges of an element differed by 0.01 e in the median, and by about 0.3 e at most, in perchlorates, where our DFT code's match a calculation with all the electrons."}, "notes": ["Sites are numbered by element in the order of the structure's list, and are given only where an element's atoms differ by 0.05 e or more.", "A Bader charge is not an oxidation state: in a salt it's usually smaller, and in an alloy it also counts how the atoms share the space.", "Our own script averages the atoms' charges, and gives any maximum of the density on a bond between two like atoms of a non-metal or metalloid to those atoms.", "Electrons between the atoms, as in an electride, count as an atom's unless the density has a maximum there.", "The values leave out spin–orbit coupling.", "The remaining notes are on the crystal's structure and ground state.", "r²SCAN puts the magnetic metals Cr, Fe and Co too low in energy beside many of their compounds, so one that has been made can seem unstable, most of all where that element is among its competing phases.", "r²SCAN can give a metal moments that are too large, or that the real one lacks, and can choose the wrong order."], "values": {"mean_charges_e": {"Ta": 0.85, "Fe": -0.93, "Al": 1.32}, "charges_of_unlike_sites_e": {"Ta1": 0.88, "Ta2": 0.82, "Ta3": 0.87, "Fe1": -1.03, "Fe2": -0.88}, "mean_basin_volumes_Å3": {"Ta": 14.4, "Fe": 14.5, "Al": 8.3}}, "structure": {"cell": {"a": 4.317, "b": 5.946, "c": 13.026}, "sites": [["Ta", "2a", 0, 0, 0], ["Ta", "4i", 0, 0, 0.3383], ["Ta", "4j", 0.5, 0, 0.1678], ["Fe", "4h", 0, 0.252, 0.5], ["Fe", "8l", 0, 0.2497, 0.1663], ["Al", "2d", 0.5, 0, 0.5]], "relaxed_in": "r²SCAN", "starting_structure": "a guess, made by putting other elements into a known structure and scaling its cell"}, "ground_state": {"method": "r²SCAN", "program": "our DFT code", "energy_above_hull_meV_per_atom": 64, "magnetic_order": "antiferromagnetic"}, "run_times": {"this_property": ["Our DFT code, r²SCAN single point with Bader charges (24 atoms, 288 k-points, spin-polarised): 4.5 min on 16 vCPUs (Intel Xeon)."]}}